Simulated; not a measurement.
{"formula": "Ti6Ga2Al", "space_group": "P-62m", "property": "electric field gradients and quadrupole couplings", "method": {"name": "r²SCAN", "program": "dft", "known_error": "In our tests on 74 crystals, none a known magnet or with a U, 83 quadrupole couplings lay typically 10% from the measured ones, but small ones can be far off, and in four salts with nearly degenerate d orbitals Fe's Mössbauer splittings were mostly 1.6 to 3 times too large."}, "notes": ["The gradients are for atoms at rest. Vzz is the tensor's principal value of largest size. A coupling is the size of eQVzz/h, for the isotope's tabulated quadrupole moment Q (Stone, IAEA, INDC(NDS)-0833, 2021). A site's number counts its element's sites in the structure's order.", "The gradients are those of the magnetic state, whose order, uneven filling of the orbitals or slight distortion can give a site a gradient or an asymmetry that the structure's symmetry forbids. Where it makes a site's atoms differ, the largest is given. An NQR line leaves out the hyperfine field of that order, which would split it."], "caution": "Some of these results are doubtful; see the notes after them.", "structure": {"cell": {"a": 7.357, "c": 3.218}, "sites": [["Ti", "3f", 0.2835, 0, 0], ["Ti", "3g", 0.614, 0, 0.5], ["Ga", "2c", "1/3", "2/3", 0], ["Al", "1b", 0, 0, 0.5]], "relaxed_in": "r²SCAN", "starting_structure": "a calculated one from the Alexandria database"}, "values": {"sites": {"Ti1": {"Vzz_1e21_V_per_m2": -2.23, "asymmetry": 0.41, "isotope": "49Ti", "quadrupole_coupling_size_MHz": 13.3, "highest_NQR_line_MHz": 2.81}, "Ti2": {"Vzz_1e21_V_per_m2": 2.96, "asymmetry": 0.8, "isotope": "49Ti", "quadrupole_coupling_size_MHz": 17.7, "highest_NQR_line_MHz": 3.53}, "Ga": {"Vzz_1e21_V_per_m2": 10.4, "asymmetry": 0.0, "isotope": "69Ga", "quadrupole_coupling_size_MHz": 43.2, "highest_NQR_line_MHz": 21.6}, "Al": {"Vzz_1e21_V_per_m2": 2.18, "asymmetry": 0.0, "Vzz_axis": "along c", "isotope": "27Al", "quadrupole_coupling_size_MHz": 7.73, "highest_NQR_line_MHz": 2.32}}}, "ground_state": {"method": "r²SCAN", "program": "dft", "energy_above_hull_meV_per_atom": 85, "magnetic_order": "antiferromagnetic"}, "notes_on_the_results": {"notes": ["By Löwdin's projections, Al's p orbital along the axis of Vzz holds 0.81 electrons, and the two across it 1.00 each on average. These counts move charge from anions to cations, so they compare only between sites with like neighbours, and to about 0.03 electron. In our tests an imbalance of under 0.2 electron followed the gradient poorly.", "At Ti1, Ti2 and Ga, a coarser mesh of k-points may change the gradient by up to a quarter, or by 0.04 × 10²¹ V/m² where it is small.", "The remaining notes are on the crystal's structure and ground state.", "Only some starts reach its moments, and DFT often gives such a metal moments that the real one lacks, so this one's may not be real."]}, "run_times": {"this_property": ["r²SCAN single point with electric field gradients, 2 runs (18 atoms, spin-polarised): 43 s (392 k-points) and 89 s (810 k-points) on 16 vCPUs (AMD EPYC).", "r²SCAN single point (18 atoms, 392 k-points, spin-polarised): 61 s on 16 vCPUs (AMD EPYC).", "Together these used 51 vCPU-minutes."]}}